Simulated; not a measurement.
{"material": "amorphous Ge₃₉Se₄₀Te₂₁", "nominal_atomic_percent": {"Ge": 39.0, "Se": 40.0, "Te": 21.0}, "how_its_cells_were_made": "A learned potential (a NEP) cooled 6 melts of about 100 atoms (starting temperature 1200 K) at 0.7 K/ps, under 0.3 GPa, and another, PET-MAD, annealed them. VASP, in r²SCAN+rVV10 without spin, then relaxed each glass's atoms and volume at 0 K. The melts were cooled under a load, which was chosen to bring six trial glasses near their measured densities. So fast a quench leaves more disorder than a real glass has, and the composition may really crystallise or unmix.", "cell": "Number 4 of 6. One cell's values scatter about the glass's.", "atoms_in_the_cell": {"Ge": 39, "Se": 40, "Te": 21}, "structure": {"method": "A learned potential's quench, last relaxed in r²SCAN+rVV10 by our DFT code.", "cubic_cell_side_angstrom": 14.439, "positions_angstrom": {"Ge": [[12.01, 3.26, 13.61], [1.39, 12.05, 0.25], [0.33, 10.45, 7.08], [10.87, 5.17, 4.98], [9.06, 13.45, 1.5], [2.92, 3.16, 11.84], [7.17, 9.84, 3.21], [12.01, 1.9, 11.43], [13.15, 3.13, 9.41], [4.4, 8.25, 10.95], [7.07, 4.79, 4.59], [4.08, 12.59, 4.72], [0.89, 0.3, 12.35], [6.17, 3.01, 10.83], [9.25, 10.01, 9.62], [13.13, 9.85, 1.34], [9.54, 3.88, 1.45], [11.91, 0.96, 6.67], [9.26, 11.67, 13.04], [9.97, 8.6, 5.92], [9.12, 2.07, 9.18], [5.66, 14.31, 8.31], [4.98, 8.3, 14.15], [11.33, 11.45, 4.02], [0.8, 6.76, 9.52], [7.0, 0.66, 13.86], [4.03, 4.1, 2.96], [12.79, 4.44, 2.56], [12.21, 9.36, 11.73], [2.45, 10.2, 1.49], [0.04, 8.75, 12.7], [14.41, 3.81, 13.88], [0.59, 12.54, 3.66], [1.04, 7.06, 5.8], [4.37, 5.78, 6.54], [4.36, 2.76, 13.87], [13.39, 13.55, 9.11], [4.42, 1.77, 5.48], [4.63, 10.7, 6.19]], "Se": [[1.89, 13.22, 5.52], [8.24, 1.22, 1.56], [13.09, 4.19, 4.92], [12.82, 13.32, 3.94], [11.61, 10.16, 9.56], [11.7, 2.43, 1.5], [5.87, 8.98, 5.2], [2.12, 8.7, 10.5], [9.74, 1.17, 11.29], [0.75, 1.57, 14.33], [11.01, 3.08, 8.07], [10.56, 6.52, 6.93], [5.68, 14.37, 4.51], [4.67, 0.68, 0.41], [10.25, 4.74, 13.51], [14.13, 1.17, 8.04], [4.86, 6.54, 12.56], [5.68, 3.59, 6.44], [2.74, 8.07, 0.62], [7.86, 4.05, 9.58], [2.3, 12.85, 12.67], [2.67, 2.42, 4.03], [4.22, 4.15, 10.12], [8.78, 7.93, 4.02], [1.26, 4.86, 12.18], [1.66, 13.71, 1.93], [11.28, 13.44, 8.1], [6.61, 3.37, 13.19], [3.6, 0.83, 7.52], [6.22, 3.26, 2.87], [13.07, 14.08, 11.59], [1.87, 1.43, 10.56], [14.01, 8.05, 7.7], [13.52, 11.72, 14.38], [0.52, 4.62, 1.63], [10.64, 13.36, 14.13], [12.05, 9.84, 5.59], [10.92, 10.26, 2.02], [3.51, 4.57, 0.68], [13.27, 7.81, 0.27]], "Te": [[9.31, 3.15, 4.68], [1.95, 4.95, 7.22], [4.55, 11.46, 2.37], [2.69, 9.17, 6.98], [12.98, 6.78, 11.36], [6.91, 7.86, 1.3], [10.99, 6.38, 2.63], [10.02, 9.16, 13.22], [5.83, 0.43, 10.86], [5.97, 7.75, 8.93], [3.97, 6.45, 3.95], [5.05, 10.32, 12.49], [5.47, 11.7, 8.53], [0.64, 11.64, 9.49], [7.24, 12.01, 0.22], [8.42, 12.25, 10.67], [7.96, 0.64, 7.27], [9.21, 12.95, 4.12], [8.43, 10.26, 7.18], [8.14, 7.9, 10.69], [0.56, 9.89, 3.36]]}}, "density": {"method": "The volume that VASP's r²SCAN+rVV10 gave after the learned potential's quench.", "known_error": "It was about 4% under the measured density in 32 chalcogenide glasses and films.", "g_per_cm3": 4.78}, "thermal_conductivity": {"method": "Calculated by the harmonic theory of Allen and Feldman, in r²SCAN+rVV10 without spin, by our plane-wave PAW DFT code. That relaxed the cell's atoms again at its volume, to 0.003 eV/Å, and found its force constants by perturbation theory, at 300 eV and Γ. They were interpolated to 4×4×4 wavevectors. The long-ranged forces of the Born charges are left out in this cell, where the filled and empty levels at that k-point, which may be a defect's, lie within 0.5 eV, and the levels there are smeared by 0.05 eV. A mode's diffusivity sums its couplings to the others by the heat flux, and we gave that sum's delta function a Gaussian's standard deviation of 0.38 meV, which is four spacings of the lower half of the modes. The modes have Bose–Einstein statistics, and the structure is frozen at every temperature. Anharmonicity, the long free paths of sound waves, any electrons' heat and a film's interfaces are left out.", "known_error": "It usually reads low, and it failed its check on changes. For about 35 chalcogenide glasses and films at room temperature, it gave a median of about 0.75 of the measured value, and 0.6 to 1.15 for eight in ten. Most bulk selenides read about 0.7, as did Ge₂Sb₂Te₅, the best-measured film, while one laboratory's films and two Te-rich glasses mostly read high. It followed the changes among bulk Ge–Ga–Se glasses, but among like tellurides it did worse than assuming none. Other temperatures are unchecked, and many such glasses soften or crystallise below 600 K.", "at_300_k_w_per_m_k": 0.142, "along_x_y_and_z_at_300_k_w_per_m_k": [0.165, 0.113, 0.147], "by_temperature_w_per_m_k": {"100 K": 0.129, "150 K": 0.136, "200 K": 0.139, "250 K": 0.141, "300 K": 0.142, "400 K": 0.142, "500 K": 0.143, "600 K": 0.143}}, "run_times": ["r²SCAN+rVV10 relaxation, perturbation theory and Allen–Feldman sums in our DFT code (100 atoms): 1,021 s on 16 vCPUs (AMD EPYC)."]}